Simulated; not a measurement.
{"material": "amorphous In₄₀Sn₃₁Si₂₉ oxide", "family": "amorphous oxide semiconductors", "design": {"base": "Sn", "second": "In", "second_percent": 40, "third": "Si", "third_percent": 29, "fourth": null, "fourth_percent": 0}, "nominal_atomic_percent": {"In": 14.29, "O": 64.29, "Si": 10.36, "Sn": 11.07}, "method": "The learned potential PET-MAD-S 1.6 cooled 6 melts of about 98 atoms (starting temperature 3600 to 4100 K) at 80 to 91 K/ps, with its pressure corrected to DFT's, to 45% of their starting temperature, and then to 300 K in a few ps. r²SCAN+rVV10 then relaxed each glass's atoms and volume at 0 K. Springs kept the hot anions from pairing. So fast a quench leaves more disorder than a real glass has, and the composition may really crystallise or unmix. VASP then calculated the cells in r²SCAN+rVV10 at one k-point, without spin. A cell counts as relaxed if no force is over 0.15 eV/Å. A learned potential proposes how the ions follow a strain or a field, and directions in which it slides are pinned. That can leave one cell's modulus a fifth too high. The moduli are Voigt's averages, an upper bound. Neighbours are counted within 1.32 times the cation's usual distance to its three nearest anions, and their means are over the cations. The mean bond length averages each kind of bond's median. The formation energy is from the elements' crystals and molecules, whose runs had their own cutoff and k-meshes, with no correction. The electrons' responses are plain r²SCAN's. ε∞ is from our DFT code, by perturbation theory on a 3×3×3 mesh, with the cells as VASP had relaxed them. The ions' part of κ is VASP's, with Born charges from a finite field at one k-point. The spectrum is VASP's, of independent electrons on a 3×3×3 mesh, with the empty bands raised by HSE06's shift. Tauc's line is fitted where α is 30,000 to 200,000 per cm, and no gap is given where it ends well below the cells' lowest transitions. The index is at 633 nm, from our DFT code's ε∞, with that spectrum's dispersion.", "check_against_measurements": {"summary": "Against measurements on dense films and bulk glasses of oxides and oxynitrides, this method's mean error, and its root-mean-square error in a change, were: density 1% low and 5% (45 cases); Young's modulus 18% low and 21% (29 cases); index 1% high and 3% (34 cases); dielectric constant κ 3% low and 37% (76 cases); Tauc gap 13% low and 23% (31 cases, and 1 with no value). Over amorphous materials of all sorts, they were 1% high and 2% for 50 bond lengths, and 1% high and 13% for 53 coordination numbers. No formation energy or thermal conductivity was compared. Those cases had ε∞ from VASP's finite field at one k-point, so the index and κ with our DFT code's ε∞ haven't been compared with measurements.", "properties": {"density": {"bar": "met", "least_change_taken_as_resolved": "12%"}, "Young's modulus": {"bar": "missed, with an error in a change of 21% (23% among films), against a bar of 11% and 64% for predicting no change", "least_change_taken_as_resolved": "26%"}, "refractive index": {"bar": "missed, with an error in a change of 4.1% among films, against a bar of 3.5% and 19% for predicting no change", "least_change_taken_as_resolved": "7%"}, "dielectric constant κ": {"bar": "missed, with an error in a change of 37% (45% among films), against a bar of 15% and 90% for predicting no change", "least_change_taken_as_resolved": "57%"}, "mean bond length": {"bar": "missed, with an error in a change of 2.7% among films, against a bar of 2% and 22% for predicting no change", "least_change_taken_as_resolved": "4%"}, "mean coordination number": {"bar": "missed, with an error in a change of 13% (15% among films), against a bar of 10% and 69% for predicting no change", "least_change_taken_as_resolved": "17%"}}}, "density_g_per_cm3": {"mean": 5.543, "standard_error": 0.049, "cells": 6}, "youngs_modulus_gpa": {"mean": 108.611, "standard_error": 6.127, "cells": 6}, "refractive_index": {"mean": 1.94, "standard_error": 0.011, "cells": 4}, "static_dielectric_constant": {"mean": 11.52, "standard_error": 0.477, "cells": 4}, "tauc_gap_ev": {"mean": 2.989, "standard_error": 0.004, "cells": 4}, "mean_coordination": {"mean": 5.251, "standard_error": 0.062, "cells": 6}, "mean_bond_length_angstrom": {"mean": 2.008, "standard_error": 0.004, "cells": 6}, "formation_energy_ev_per_atom": {"mean": -2.121, "standard_error": 0.009, "cells": 6}, "reuss_lower_bound_on_youngs_modulus_gpa": 100.822, "neighbours": {"In": {"O": {"number": 5.667, "median_distance_angstrom": 2.16}}, "O": {"In": {"number": 1.253, "median_distance_angstrom": 2.16}, "Si": {"number": 0.658, "median_distance_angstrom": 1.634}, "Sn": {"number": 1.005, "median_distance_angstrom": 2.062}}, "Si": {"O": {"number": 4.098, "median_distance_angstrom": 1.634}}, "Sn": {"O": {"number": 5.788, "median_distance_angstrom": 2.062}}}, "spectrum": {"note": "Near and below the gap it includes the defect states that so fast a quench leaves.", "photon_energy_ev": [2.0, 2.5, 3.0, 3.5, 4.0, 4.5, 5.0, 5.5, 6.0], "epsilon_2": [0.0, 0.0, 0.009, 0.089, 0.351, 0.645, 0.907, 1.206, 1.367]}, "notes_on_the_results": {"remarks": ["HSE06's highest filled and lowest empty levels at Γ, which may be a defect's, lie 2.83, 2.87, 2.81, 3.00 eV apart in the cells. It puts the six levels on each side of the gap 1.16 eV further apart, on average, than r²SCAN does.", "Tauc's line is fitted to the cells' mean r²SCAN spectrum of independent electrons, raised by that much, where α is 30,000 to 200,000 cm⁻¹. α first reaches 10,000 cm⁻¹ at 3.55 eV and 100,000 cm⁻¹ at 4.90 eV.", "The cells' own indices are 1.957, 1.960, 1.919, 1.923, and those cells' mean density is 5.523 g/cm³."]}, "run_times": ["r²SCAN response to a field in our DFT code, 4 runs (98 to 101 atoms): 27 to 31 s each on one H100."]}